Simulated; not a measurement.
{"material": "amorphous Si₆₈Sr₃₂ oxynitride with 68% N", "family": "silicate glasses and oxynitrides", "design": {"base": "Si", "second": "Sr", "second_percent": 32, "third": null, "third_percent": 0, "fourth": null, "fourth_percent": 0, "nitrogen": 68}, "nominal_atomic_percent": {"N": 37.83, "O": 17.8, "Si": 30.17, "Sr": 14.2}, "method": "One cell of this glass, which learned potentials quenched from the melt and DFT then relaxed. One cell's values scatter about the glass's. Springs kept the hot anions from pairing. So fast a quench leaves more disorder than a real glass has, and the composition may really crystallise or unmix. VASP then calculated the cells in r²SCAN+rVV10 at one k-point, without spin. A cell counts as relaxed if no force is over 0.15 eV/Å. A learned potential proposes how the ions follow a strain or a field, and directions in which it slides are pinned. That can leave one cell's modulus a fifth too high. The moduli are Voigt's averages, an upper bound. Neighbours are counted within 1.32 times the cation's usual distance to its three nearest anions, and their means are over the cations. The mean bond length averages each kind of bond's median. The formation energy is from the elements' crystals and molecules, whose runs had their own cutoff and k-meshes, with no correction. The electrons' responses are plain r²SCAN's. The spectrum is of independent electrons on a finer mesh, with the empty bands raised by HSE06's shift. Tauc's line is fitted where α is 30,000 to 200,000 per cm, and no gap is given where it ends well below the cells' lowest transitions. The index is at 633 nm, from ε∞ in a finite field, with that spectrum's dispersion.", "check_against_measurements": {"summary": "Against measurements on dense films and bulk glasses of oxides and oxynitrides, this method's mean error, and its root-mean-square error in a change, were: density 1% low and 5% (45 cases); Young's modulus 18% low and 21% (29 cases); index 1% high and 3% (34 cases); dielectric constant κ 3% low and 37% (76 cases); Tauc gap 13% low and 23% (31 cases, and 1 with no value). Over amorphous materials of all sorts, they were 1% high and 2% for 50 bond lengths, and 1% high and 13% for 53 coordination numbers. No formation energy or thermal conductivity was compared.", "properties": {"density": {"bar": "met", "least_change_taken_as_resolved": "12%"}, "Young's modulus": {"bar": "missed, with an error in a change of 21% (23% among films), against a bar of 11% and 64% for predicting no change", "least_change_taken_as_resolved": "26%"}, "refractive index": {"bar": "missed, with an error in a change of 4.1% among films, against a bar of 3.5% and 19% for predicting no change", "least_change_taken_as_resolved": "7%"}, "dielectric constant κ": {"bar": "missed, with an error in a change of 37% (45% among films), against a bar of 15% and 90% for predicting no change", "least_change_taken_as_resolved": "45%"}, "Tauc gap": {"bar": "missed, with an error in a change of 23%, against a bar of 9% and 39% for predicting no change", "least_change_taken_as_resolved": "26%"}, "mean bond length": {"bar": "missed, with an error in a change of 2.7% among films, against a bar of 2% and 22% for predicting no change", "least_change_taken_as_resolved": "4%"}, "mean coordination number": {"bar": "missed, with an error in a change of 13% (15% among films), against a bar of 10% and 69% for predicting no change", "least_change_taken_as_resolved": "17%"}}}, "atoms_in_the_cell": {"N": 38, "O": 18, "Si": 30, "Sr": 15}, "density_g_per_cm3": 3.448, "youngs_modulus_gpa": 96.154, "mean_coordination": 4.756, "mean_bond_length_angstrom": 2.135, "formation_energy_ev_per_atom": -1.82, "bulk_modulus_gpa": 76.247, "shear_modulus_gpa": 37.274, "failures": [], "structure_from_the_learned_potential": {"cubic_cell_side_angstrom": 11.285, "positions_angstrom": {"N": [[1.845, 5.686, 1.39], [10.853, 8.801, 10.034], [1.895, 6.233, 7.886], [0.867, 0.883, 3.872], [9.612, 11.171, 11.083], [6.914, 2.351, 7.764], [5.277, 6.271, 7.192], [7.178, 1.693, 4.784], [0.989, 8.421, 6.243], [0.438, 6.145, 10.248], [1.736, 10.958, 10.631], [10.883, 10.949, 6.154], [9.629, 1.079, 3.584], [10.229, 6.151, 1.32], [6.217, 0.093, 2.483], [6.147, 6.649, 4.469], [3.412, 10.924, 3.209], [4.136, 4.593, 5.098], [10.456, 2.123, 6.128], [1.421, 10.333, 8.235], [2.296, 10.367, 5.521], [8.957, 6.322, 9.603], [7.481, 6.124, 0.701], [2.691, 2.08, 4.907], [7.574, 2.637, 2.374], [2.322, 8.16, 9.955], [3.117, 1.442, 9.267], [8.808, 4.462, 7.514], [8.505, 7.356, 3.053], [7.061, 4.313, 9.854], [10.485, 7.068, 7.804], [6.695, 4.234, 5.681], [4.817, 2.442, 3.257], [4.185, 3.948, 1.077], [3.216, 5.456, 10.169], [4.056, 1.036, 0.863], [8.762, 6.258, 5.657], [8.843, 2.321, 9.831]], "O": [[3.442, 7.92, 5.067], [6.263, 6.977, 9.657], [9.017, 3.807, 4.485], [0.461, 1.493, 8.385], [7.728, 8.882, 5.026], [4.951, 2.133, 6.078], [11.053, 9.649, 1.411], [4.597, 10.672, 10.151], [5.75, 8.934, 7.964], [0.761, 3.854, 3.969], [2.165, 2.481, 2.193], [7.796, 7.397, 7.65], [1.392, 8.203, 3.509], [4.666, 9.469, 1.455], [7.284, 0.004, 9.77], [0.595, 5.865, 5.664], [8.789, 8.579, 0.615], [9.426, 0.199, 8.243]], "Si": [[3.454, 0.401, 10.612], [0.994, 10.084, 6.606], [10.728, 0.971, 4.872], [7.757, 7.259, 4.585], [8.817, 0.62, 9.773], [4.174, 2.93, 4.846], [6.552, 2.578, 6.147], [7.411, 5.925, 10.298], [6.218, 7.373, 8.016], [4.603, 11.006, 2.021], [1.508, 2.496, 3.718], [7.959, 3.329, 8.713], [3.089, 5.001, 0.434], [0.674, 6.864, 6.92], [8.974, 6.195, 7.705], [8.717, 7.043, 1.426], [10.071, 9.583, 0.106], [8.522, 2.332, 3.826], [1.252, 9.42, 9.735], [5.5, 5.555, 5.644], [3.785, 2.495, 1.824], [2.051, 8.71, 4.867], [6.362, 1.624, 3.217], [2.035, 6.5, 9.544], [10.548, 0.972, 7.327], [0.407, 6.03, 0.625], [8.351, 4.617, 5.815], [10.461, 7.125, 9.55], [2.476, 0.343, 4.383], [1.674, 0.591, 9.044]], "Sr": [[6.187, 4.901, 2.604], [3.452, 8.212, 7.546], [5.337, 9.043, 4.141], [6.27, 9.167, 10.852], [10.452, 5.845, 3.816], [4.763, 4.222, 8.625], [9.056, 9.299, 7.032], [8.677, 10.023, 2.941], [9.037, 3.958, 0.396], [5.468, 0.22, 8.069], [6.533, 1.756, 0.063], [2.409, 5.847, 3.941], [0.963, 3.721, 6.728], [0.18, 0.709, 1.354], [2.228, 8.894, 1.374]]}}, "structure_relaxed_by_dft": {"cubic_cell_side_angstrom": 11.277, "positions_angstrom": {"N": [[1.866, 5.694, 1.394], [10.842, 8.793, 10.031], [1.916, 6.217, 7.885], [0.864, 0.867, 3.847], [9.585, 11.158, 11.067], [6.917, 2.34, 7.759], [5.269, 6.276, 7.197], [7.184, 1.685, 4.775], [1.008, 8.406, 6.252], [0.445, 6.133, 10.246], [1.723, 10.955, 10.629], [10.862, 10.935, 6.145], [9.627, 1.084, 3.566], [10.234, 6.161, 1.321], [6.212, 0.07, 2.496], [6.13, 6.63, 4.47], [3.406, 10.888, 3.2], [4.123, 4.571, 5.139], [10.475, 2.131, 6.108], [1.417, 10.33, 8.231], [2.284, 10.359, 5.514], [8.955, 6.3, 9.597], [7.492, 6.082, 0.703], [2.689, 2.065, 4.899], [7.562, 2.632, 2.365], [2.321, 8.157, 9.948], [3.101, 1.469, 9.283], [8.803, 4.452, 7.503], [8.473, 7.348, 3.044], [7.034, 4.303, 9.826], [10.491, 7.051, 7.801], [6.69, 4.223, 5.676], [4.816, 2.435, 3.262], [4.199, 3.942, 1.082], [3.224, 5.457, 10.168], [4.068, 1.032, 0.864], [8.753, 6.25, 5.648], [8.851, 2.338, 9.82]], "O": [[3.447, 7.902, 5.061], [6.271, 6.985, 9.658], [9.011, 3.803, 4.474], [0.458, 1.497, 8.38], [7.708, 8.865, 5.024], [4.959, 2.104, 6.067], [11.019, 9.659, 1.422], [4.562, 10.649, 10.131], [5.776, 8.944, 7.953], [0.761, 3.847, 3.953], [2.171, 2.482, 2.186], [7.797, 7.383, 7.638], [1.389, 8.178, 3.513], [4.662, 9.446, 1.445], [7.254, 0.044, 9.771], [0.613, 5.851, 5.659], [8.777, 8.558, 0.609], [9.407, 0.214, 8.236]], "Si": [[3.441, 0.406, 10.613], [0.981, 10.073, 6.606], [10.723, 0.969, 4.857], [7.741, 7.242, 4.578], [8.801, 0.637, 9.769], [4.17, 2.912, 4.85], [6.559, 2.559, 6.141], [7.406, 5.906, 10.289], [6.223, 7.37, 8.017], [4.604, 10.988, 2.017], [1.506, 2.483, 3.711], [7.96, 3.331, 8.694], [3.1, 4.994, 0.439], [0.688, 6.85, 6.922], [8.98, 6.185, 7.696], [8.709, 7.029, 1.425], [10.052, 9.576, 0.1], [8.521, 2.332, 3.81], [1.247, 9.414, 9.733], [5.493, 5.544, 5.655], [3.792, 2.485, 1.824], [2.052, 8.699, 4.873], [6.36, 1.608, 3.211], [2.037, 6.5, 9.545], [10.537, 0.979, 7.313], [0.422, 6.038, 0.633], [8.347, 4.611, 5.81], [10.455, 7.115, 9.549], [2.469, 0.328, 4.365], [1.666, 0.595, 9.048]], "Sr": [[6.194, 4.891, 2.613], [3.457, 8.225, 7.552], [5.328, 9.032, 4.147], [6.269, 9.195, 10.849], [10.458, 5.844, 3.819], [4.707, 4.229, 8.58], [8.983, 9.33, 7.023], [8.65, 10.03, 2.93], [9.071, 3.961, 0.395], [5.47, 0.209, 8.075], [6.501, 1.867, 0.01], [2.435, 5.842, 3.938], [1.015, 3.72, 6.72], [0.116, 0.738, 1.352], [2.209, 8.93, 1.4]]}}, "run_times": ["melt and quench on the learned potential PET-MAD-S 1.6 (with VASP's single points, to correct its pressure), 6 runs (95 to 102 atoms): 4,320 to 7,173 s each on 4 vCPUs (AMD EPYC, Intel Xeon).", "r²SCAN+rVV10 relaxation in VASP, 6 runs (95 to 102 atoms): 177 to 601 s each on 16 vCPUs (AMD EPYC, Intel Xeon).", "r²SCAN response to a field in VASP, 4 runs (95 to 102 atoms): 883 to 1,740 s each on 16 vCPUs (AMD EPYC, Intel Xeon).", "r²SCAN+rVV10 force constants in VASP, 4 runs (95 to 102 atoms): 521 to 1,198 s each on 16 vCPUs (AMD EPYC).", "r²SCAN+rVV10 elastic constants in VASP, 6 runs (95 to 102 atoms): 597 to 1,202 s each on 16 vCPUs (AMD EPYC, Intel Xeon).", "HSE06 levels in VASP, 4 runs (95 to 102 atoms): 157 to 200 s each on 16 vCPUs (AMD EPYC).", "r²SCAN optical spectrum in VASP, 4 runs (95 to 102 atoms): 470 to 792 s each on 16 vCPUs (AMD EPYC)."]}